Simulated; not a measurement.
{"formula": "W3MoTe8", "space_group": "P-6m2", "property": "refractive index and optical absorption", "method": {"name": "r²SCAN+rVV10 by independent particles, moved to HSE06's gap, without excitons, local fields, phonons or spin–orbit coupling", "program": "dft", "known_error": "In our tests on 54 crystals with direct gaps over 1.2 eV, it missed the refractive index measured below the gap by 3% on average, while Abbe numbers were about a quarter too high, and absorption near the edge was often only half the measured."}, "notes": ["Local fields would lower the index and the absorption most for light polarised perpendicular to its layers. In our tests on four layered semiconductors, that index less the one within the layers was 0.2 to 0.6 too high, so a large birefringence may be half the real one, and a small one many times too small or of the wrong sign. If p, d or f levels of W and Te form a band edge, spin–orbit coupling mixes them, which can brighten a weak or forbidden transition, though not one that parity forbids, and can shrink the spread between polarisations.", "The onsets share the error of HSE06's gap. In our tests on 150 semiconductors to which it gave 1 to 4 eV, HSE06 missed the measured gap by 0.3 eV on average, and was up to about 1 eV too narrow in ionic ones.", "The remaining notes are on the crystal's structure and ground state.", "Without spin–orbit coupling, a narrow gap in r²SCAN+rVV10 of a compound of Sb, Te, Hg or Tl can be too wide as well as too narrow.", "With spin–orbit coupling a gap in r²SCAN+rVV10 is usually too narrow, so it needn't be nearer the real one than the gap without."], "caution": "Some of these results are doubtful; see the notes after them.", "structure": {"cell": {"a": 3.54, "c": 28.406}, "sites": [["W", "1a", 0, 0, 0], ["W", "2h", "1/3", "2/3", 0.2501], ["Mo", "1b", 0, 0, 0.5], ["Te", "2g", 0, 0, 0.1868], ["Te", "2g", 0, 0, 0.3134], ["Te", "2h", "1/3", "2/3", 0.0633], ["Te", "2h", "1/3", "2/3", 0.4368]], "relaxed_in": "r²SCAN+rVV10", "starting_structure": "a calculated one from the Alexandria database"}, "values": {"refractive_index_at_long_wavelengths": 3.8, "electronic_permittivity": 14.4, "refractive_index_at_589_nm": 4.6, "refractive_index_at_589_nm_by_polarisation": {"across c": 4.97, "along c": 3.87}, "birefringence_at_long_wavelengths": 0.755, "birefringence_at_589_nm": 1.106, "abbe_number": null, "onset_of_direct_absorption_at_1_per_μm_eV": 1.38, "onset_above_band_gap_eV": 0.19, "onset_of_direct_absorption_at_10_per_μm_eV": 1.59, "direct_absorption_at_589_nm_per_μm": 25, "efficiency_of_an_ideal_solar_cell_0.5_μm_thick_by_direct_absorption_percent": 28.3}, "ground_state": {"method": "r²SCAN+rVV10", "program": "dft", "energy_above_hull_meV_per_atom": 23, "magnetic_order": "none"}, "notes_on_the_results": {"notes": ["Every transition is moved up by 0.29 eV, which makes the least direct gap 1.24 eV, as in HSE06. The band gap in HSE06 is 1.20 eV, and without phonons nothing is absorbed between the two.", "The transition across r²SCAN+rVV10's least direct gap, at K, is weak: its Kane energy 2|p|²/m is 0.09 eV, as a mean over polarisations (0.13 across c and 0.00 along c). The first transition at that point whose mean Kane energy is 1 eV or more lies 0.16 eV higher.", "Some polarisation reaches 1 per μm at 1.37 eV, and at 1.80 eV all of them do, a spread of 0.43 eV. By axis, it is first reached at 1.37 eV across c and 1.80 eV along c.", "Up to 8 eV, the mean ε₂, smoothed, has peaks of 15 at 2.7 eV, 16 at 3.4 eV and 18 at 4.4 eV.", "Light of 589 nm lies above the direct gap, so the index there is the real part of a complex one, which we haven't tested and which can change fast with the wavelength. The mean index doesn't rise from 656 nm to 486, where it is 4.57 and 4.38, so it has no Abbe number.", "Sunlight (AM1.5G) offers 40.2 mA/cm² above the band gap of 1.20 eV, of which a film 500 nm thick on a mirror, with no reflection at its front, absorbs 34.3. With only the radiative loss of a perfect absorber with that gap, a film's efficiency would be 28.3%.", "Spin–orbit coupling, which is left out, narrows the least direct gap by 0.32 eV, and may move the onsets by as much. A solar cell's efficiency could be far from this one."]}, "run_times": {"this_property": ["HSE06 single point with band energies (12 atoms, 64 k-points, bands at 6 k-points): 97 s on 16 vCPUs (AMD EPYC).", "HSE06 single point (12 atoms, 64 k-points): 53 s on 16 vCPUs (AMD EPYC).", "r²SCAN+rVV10 single point with independent-particle optics, 2 runs (12 atoms, 200 k-points): 71 s (1 k-point for the optics, 39 empty bands) and 19 min (77 empty bands) on 4 vCPUs (AMD EPYC).", "Together these used 2.0 vCPU-hours."]}}